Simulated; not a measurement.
{"material": "amorphous Ga₀.₉Ti₀.₁O₁.₁₃N₀.₂₈ on GaAs", "family": "amorphous insulators on silicon, germanium and other cubic channels", "design": {"channel": "GaAs", "host": "Ga", "guest": "Ti", "share": 0.1, "nitrogen": 0.2}, "what": "one periodic stack of amorphous Ga₀.₉Ti₀.₁O₁.₁₃N₀.₂₈ and GaAs(001), with two interfaces", "formula": "Ga107Ti7As40N21O83", "method": "A stack is periodic, with two abrupt interfaces on GaAs(001), and has no native oxide, interlayer, hydrogen or fixed charge. Both of the channel's faces end in Ga. The insulator has just enough extra anions to take the electrons of the faces' cut bonds. The insulator was melted and quenched between the faces by the learned potential PET-MAD, with every mass set to 25 u, under restraints that keep the channel whole, its back bonds free of anions, the anions apart and the film unpolarised. Then r²SCAN relaxed it for up to about eight steps at one k-point, with the channel's inner planes held, and lined up the two sides by the potentials at their atoms. The insulator's edges are medians over 6 cells of the glass alone, which PET-MAD quenched and r²SCAN relaxed. They are from PBE0 with 1/ε∞ of exact exchange, in one snapshot of PET-MAD's zero-point and 300 K vibrations. The channel's edges are HSE06's at r²SCAN's lattice, with the valence edge raised as spin–orbit coupling raises r²SCAN's. The code is our DFT code, but for the channel's lattice and spin–orbit shift and the glass's ε∞, which are VASP's.", "check_against_measurements": {"summary": "This method failed its check, against internal photoemission from one group on 12 channels and photoemission from seven groups on silicon. Between channels, a change in the insulator's conduction edge over the channel's valence edge was 0.68 eV off (root mean square), where 0.5 was allowed and predicting no change gives 0.70. A change of insulator was 0.69 eV off for electrons, against 0.64, and 0.87 for holes, against 0.92. Without silica, both were about twice as far off as predicting no change. Against internal photoemission, the conduction edges of insulators other than silica lay 0.5 eV too low on silicon, on average, and 0.5 eV too high on germanium. Barriers for holes were 0.7 eV too high on average, and Al₂O₃'s and HfO₂'s on silicon 0.9 to 2.3 eV too high. Nine of the alloy channels weren't compared, SiGe among them. The channel's gap, which the barrier for electrons subtracts, is unchecked, as are the density, the permittivity and the bonds.", "properties": {}}, "caveats": ["The potential feels no long-range field, and it sets where the ions near the interface end up, and so the interface's dipole. Melting eight pairs again in r²SCAN moved their mean barriers by up to 0.7 eV, and the standard errors leave that out.", "A stack has a gap if r²SCAN gives it over 0.3 eV at its one k-point. The others are averaged in, and the mean is unsound if they are the majority.", "By our own rule, a cell is partly crystallised if its cations' strongest Bragg peak is over half a perfect crystal's. Glassy ones have 0.15 to 0.4 of it, and some lie between.", "The hybrid's gaps of these glasses can miss those of real films by about 2 eV either way. Silica's is 9.9 eV against a measured 8.9 (Afanas'ev and Stesmans, 2000)."], "this_stack": {"electron_barrier_ev": 0.515, "hole_barrier_ev": 2.215, "r2scan_gap_at_one_k_point_ev": 1.56}, "mean_of_all_stacks": {"electron_barrier_ev": 0.167, "hole_barrier_ev": 2.562, "percent_with_a_gap": 100.0}, "partly_crystallised": false, "strongest_bragg_peak_of_the_cations": 0.182, "mean_atom_of_the_channel_faces": {"bonds_to_insulator_anions": 1.875, "bonds_to_insulator_cations": 0.188, "bonds_along_the_face": 0.0, "share_with_under_four_bonds": 0.125}, "largest_force_left_ev_angstrom": 0.071, "quench_ps": 14.1, "structure_from_learned_potential": {"lattice_angstrom": [[11.336, 0.0, 0.0], [0.0, 11.336, 0.0], [0.0, 0.0, 32.696]], "sites_fractional": [["Ga", 0.0595, 0.0367, 0.441], ["Ga", 0.2685, 0.2583, 0.4285], ["Ga", 0.0507, 0.5357, 0.4371], ["Ga", 0.2763, 0.758, 0.4285], ["Ga", 0.4632, 0.9804, 0.4441], ["Ga", 0.7863, 0.2734, 0.4419], ["Ga", 0.4728, 0.4764, 0.4185], ["Ga", 0.7483, 0.7283, 0.4291], ["As", 0.1309, 0.3831, 0.3908], ["As", 0.3854, 0.1179, 0.3902], ["As", 0.135, 0.8846, 0.3927], ["As", 0.3796, 0.631, 0.3804], ["As", 0.6406, 0.3698, 0.3917], ["As", 0.8873, 0.1235, 0.3989], ["As", 0.6216, 0.8769, 0.3972], ["As", 0.8936, 0.6242, 0.3906], ["Ga", 0.9999, 0.2522, 0.3498], ["Ga", 0.2542, 0.0041, 0.3463], ["Ga", 0.0056, 0.7586, 0.3473], ["Ga", 0.2481, 0.5007, 0.3443], ["Ga", 0.5088, 0.2492, 0.3476], ["Ga", 0.7544, 0.0016, 0.3515], ["Ga", 0.511, 0.759, 0.3452], ["Ga", 0.7554, 0.5012, 0.3472], ["As", 0.125, 0.125, 0.3034], ["As", 0.375, 0.375, 0.3034], ["As", 0.125, 0.625, 0.3034], ["As", 0.375, 0.875, 0.3034], ["As", 0.625, 0.125, 0.3034], ["As", 0.875, 0.375, 0.3034], ["As", 0.625, 0.625, 0.3034], ["As", 0.875, 0.875, 0.3034], ["Ga", 0.0, 0.0, 0.26], ["Ga", 0.25, 0.25, 0.26], ["Ga", 0.0, 0.5, 0.26], ["Ga", 0.25, 0.75, 0.26], ["Ga", 0.5, 0.0, 0.26], ["Ga", 0.75, 0.25, 0.26], ["Ga", 0.5, 0.5, 0.26], ["Ga", 0.75, 0.75, 0.26], ["As", 0.125, 0.375, 0.2167], ["As", 0.375, 0.125, 0.2167], ["As", 0.125, 0.875, 0.2167], ["As", 0.375, 0.625, 0.2167], ["As", 0.625, 0.375, 0.2167], ["As", 0.875, 0.125, 0.2167], ["As", 0.625, 0.875, 0.2167], ["As", 0.875, 0.625, 0.2167], ["Ga", 0.0, 0.25, 0.1734], ["Ga", 0.25, 0.0, 0.1734], ["Ga", 0.0, 0.75, 0.1734], ["Ga", 0.25, 0.5, 0.1734], ["Ga", 0.5, 0.25, 0.1734], ["Ga", 0.75, 0.0, 0.1734], ["Ga", 0.5, 0.75, 0.1734], ["Ga", 0.75, 0.5, 0.1734], ["As", 0.125, 0.125, 0.13], ["As", 0.375, 0.375, 0.13], ["As", 0.125, 0.625, 0.13], ["As", 0.375, 0.875, 0.13], ["As", 0.625, 0.125, 0.13], ["As", 0.875, 0.375, 0.13], ["As", 0.625, 0.625, 0.13], ["As", 0.875, 0.875, 0.13], ["Ga", 0.9867, 0.0084, 0.0849], ["Ga", 0.2442, 0.2581, 0.0872], ["Ga", 0.9985, 0.4973, 0.0857], ["Ga", 0.2439, 0.7589, 0.0865], ["Ga", 0.4985, 0.0018, 0.0874], ["Ga", 0.752, 0.2529, 0.0845], ["Ga", 0.4895, 0.5143, 0.0872], ["Ga", 0.7448, 0.7557, 0.0847], ["As", 0.1282, 0.3814, 0.0408], ["As", 0.362, 0.1203, 0.0477], ["As", 0.1065, 0.8775, 0.0448], ["As", 0.3833, 0.6568, 0.0419], ["As", 0.6136, 0.3849, 0.0457], ["As", 0.8768, 0.1402, 0.0356], ["As", 0.6242, 0.9002, 0.0366], ["As", 0.8698, 0.6253, 0.0424], ["Ga", 0.0323, 0.2425, 0.9892], ["Ga", 0.2165, 0.016, 0.0034], ["Ga", 0.0017, 0.7412, 0.9981], ["Ga", 0.2349, 0.5452, 0.0074], ["Ga", 0.4866, 0.2481, 0.01], ["Ga", 0.7239, 0.0521, 0.9902], ["Ga", 0.462, 0.8337, 0.9922], ["Ga", 0.712, 0.533, 0.0045], ["N", 0.143, 0.1289, 0.9712], ["O", 0.536, 0.2969, 0.7376], ["Ga", 0.4315, 0.949, 0.623], ["Ti", 0.0161, 0.1697, 0.837], ["Ga", 0.9323, 0.8465, 0.7013], ["Ga", 0.3883, 0.6837, 0.6507], ["N", 0.0312, 0.5454, 0.495], ["N", 0.7323, 0.7936, 0.5687], ["O", 0.8479, 0.9062, 0.7961], ["Ga", 0.6481, 0.0963, 0.5119], ["Ti", 0.6047, 0.1714, 0.7008], ["O", 0.2478, 0.2704, 0.6071], ["O", 0.4927, 0.0694, 0.4906], ["O", 0.3724, 0.7321, 0.8051], ["O", 0.5153, 0.1207, 0.8933], ["Ga", 0.0543, 0.3141, 0.7719], ["O", 0.5687, 0.2544, 0.6499], ["N", 0.5686, 0.4011, 0.9085], ["O", 0.7019, 0.2454, 0.4921], ["Ga", 0.546, 0.3881, 0.8507], ["Ga", 0.1635, 0.6043, 0.924], ["Ga", 0.7644, 0.2074, 0.8012], ["Ti", 0.9353, 0.0495, 0.6105], ["Ga", 0.4335, 0.4257, 0.7198], ["O", 0.6373, 0.6032, 0.9633], ["O", 0.3751, 0.2823, 0.5329], ["Ga", 0.9715, 0.3927, 0.5104], ["N", 0.0862, 0.2985, 0.6717], ["N", 0.2441, 0.6664, 0.7398], ["Ga", 0.3426, 0.6442, 0.8536], ["O", 0.9307, 0.3917, 0.6225], ["O", 0.6222, 0.2649, 0.8179], ["Ga", 0.121, 0.8629, 0.8676], ["O", 0.9318, 0.6386, 0.8251], ["Ga", 0.6738, 0.7751, 0.7436], ["O", 0.7371, 0.9788, 0.4921], ["Ga", 0.8879, 0.6195, 0.5141], ["O", 0.7276, 0.0027, 0.9377], ["Ga", 0.2295, 0.0823, 0.777], ["Ga", 0.2165, 0.1085, 0.6057], ["O", 0.2493, 0.0746, 0.549], ["O", 0.6771, 0.5276, 0.6263], ["O", 0.3879, 0.1067, 0.6174], ["O", 0.5089, 0.7408, 0.5259], ["O", 0.4893, 0.5208, 0.7693], ["O", 0.5164, 0.6754, 0.8794], ["Ga", 0.556, 0.2435, 0.9299], ["N", 0.71, 0.6194, 0.7261], ["Ga", 0.182, 0.6159, 0.5077], ["O", 0.9942, 0.5965, 0.9123], ["Ga", 0.6474, 0.5525, 0.779], ["O", 0.2805, 0.4167, 0.7432], ["O", 0.1735, 0.154, 0.4586], ["O", 0.6439, 0.5116, 0.8375], ["O", 0.6066, 0.1721, 0.9779], ["O", 0.7569, 0.6556, 0.8841], ["O", 0.0841, 0.2918, 0.5284], ["O", 0.4091, 0.3216, 0.8299], ["Ga", 0.8069, 0.4532, 0.5969], ["O", 0.2308, 0.6461, 0.641], ["O", 0.0838, 0.8098, 0.6821], ["Ga", 0.6351, 0.7492, 0.8516], ["O", 0.9503, 0.3461, 0.9575], ["O", 0.0308, 0.1652, 0.8908], ["O", 0.1913, 0.6341, 0.4494], ["Ga", 0.6733, 0.1773, 0.6081], ["Ga", 0.4177, 0.1075, 0.5448], ["Ti", 0.5694, 0.8018, 0.5776], ["O", 0.419, 0.2977, 0.9602], ["N", 0.1218, 0.306, 0.8247], ["O", 0.8008, 0.0867, 0.587], ["O", 0.5778, 0.1355, 0.5618], ["Ga", 0.2175, 0.3046, 0.7062], ["Ga", 0.9705, 0.4125, 0.6782], ["N", 0.2048, 0.7681, 0.5293], ["O", 0.3075, 0.8908, 0.978], ["O", 0.0513, 0.0064, 0.4981], ["Ga", 0.0509, 0.1324, 0.6948], ["O", 0.3026, 0.5365, 0.9552], ["O", 0.9174, 0.2412, 0.7886], ["N", 0.7612, 0.8855, 0.715], ["O", 0.0017, 0.9117, 0.58], ["Ga", 0.7707, 0.8388, 0.5146], ["Ga", 0.8295, 0.9554, 0.8534], ["O", 0.9252, 0.111, 0.66], ["N", 0.8362, 0.4701, 0.5391], ["O", 0.8361, 0.112, 0.8423], ["N", 0.3854, 0.0992, 0.8014], ["Ga", 0.2817, 0.3903, 0.5673], ["O", 0.5025, 0.0592, 0.7092], ["Ga", 0.6345, 0.5667, 0.6798], ["Ga", 0.4249, 0.422, 0.5025], ["Ga", 0.5948, 0.9767, 0.9093], ["Ga", 0.089, 0.5879, 0.615], ["Ti", 0.2321, 0.3856, 0.8545], ["O", 0.8779, 0.411, 0.8695], ["N", 0.2661, 0.9403, 0.7423], ["Ti", 0.8198, 0.5297, 0.8418], ["N", 0.7397, 0.6862, 0.4843], ["O", 0.5884, 0.8893, 0.631], ["O", 0.5097, 0.7992, 0.7388], ["Ga", 0.1898, 0.5311, 0.7698], ["O", 0.6979, 0.0937, 0.6615], ["O", 0.6701, 0.9048, 0.8635], ["O", 0.0559, 0.1533, 0.5919], ["Ga", 0.4813, 0.2284, 0.786], ["O", 0.1469, 0.4404, 0.9007], ["Ga", 0.2089, 0.9148, 0.6857], ["Ga", 0.1513, 0.6621, 0.6919], ["O", 0.4147, 0.4197, 0.6047], ["O", 0.9048, 0.3661, 0.4592], ["Ga", 0.8745, 0.5565, 0.7407], ["Ga", 0.1702, 0.128, 0.9157], ["N", 0.1442, 0.1916, 0.7417], ["O", 0.3642, 0.3087, 0.6842], ["O", 0.4824, 0.8737, 0.9322], ["O", 0.0416, 0.4721, 0.7538], ["Ga", 0.6986, 0.3709, 0.53], ["O", 0.3647, 0.8594, 0.4642], ["Ga", 0.8268, 0.0064, 0.7491], ["Ga", 0.593, 0.6194, 0.502], ["N", 0.2351, 0.7349, 0.8917], ["Ga", 0.7176, 0.9328, 0.6613], ["O", 0.8382, 0.4368, 0.7048], ["Ga", 0.359, 0.8266, 0.5255], ["Ga", 0.4105, 0.2733, 0.6326], ["Ga", 0.5397, 0.5129, 0.591], ["O", 0.0355, 0.5674, 0.6704], ["Ti", 0.9581, 0.7782, 0.8023], ["O", 0.9778, 0.9929, 0.7269], ["O", 0.9101, 0.7988, 0.9584], ["O", 0.867, 0.8777, 0.6434], ["O", 0.2789, 0.228, 0.8888], ["Ga", 0.4218, 0.9223, 0.7185], ["O", 0.801, 0.4847, 0.7868], ["O", 0.2965, 0.5056, 0.5256], ["O", 0.6712, 0.7167, 0.7984], ["Ga", 0.985, 0.4264, 0.9122], ["N", 0.9508, 0.8463, 0.868], ["O", 0.3822, 0.3629, 0.4489], ["O", 0.9605, 0.652, 0.5897], ["Ga", 0.2467, 0.8032, 0.7758], ["O", 0.7225, 0.1317, 0.7511], ["O", 0.1365, 0.4555, 0.5879], ["N", 0.5696, 0.4785, 0.5346], ["O", 0.112, 0.0535, 0.8183], ["O", 0.711, 0.3214, 0.5846], ["Ga", 0.0701, 0.8653, 0.5299], ["O", 0.369, 0.4936, 0.8777], ["O", 0.931, 0.7832, 0.5143], ["O", 0.1676, 0.0496, 0.6583], ["Ga", 0.6194, 0.5701, 0.9093], ["Ga", 0.3852, 0.1551, 0.8553], ["O", 0.2224, 0.974, 0.8949], ["O", 0.944, 0.7183, 0.7462], ["Ga", 0.4211, 0.6577, 0.7473], ["Ga", 0.0775, 0.3122, 0.6122], ["N", 0.4418, 0.9232, 0.5648], ["O", 0.1189, 0.8109, 0.8106], ["N", 0.466, 0.578, 0.69], ["Ga", 0.8861, 0.7943, 0.5935], ["N", 0.3611, 0.8558, 0.6655], ["Ga", 0.3159, 0.8582, 0.9219], ["O", 0.227, 0.5347, 0.8237], ["O", 0.1242, 0.643, 0.98], ["Ga", 0.4031, 0.4365, 0.9297], ["Ga", 0.9028, 0.7324, 0.9087], ["O", 0.4906, 0.6701, 0.6052], ["Ga", 0.1348, 0.1456, 0.5157], ["O", 0.4873, 0.5547, 0.4665]]}, "structure_after_r2scan": {"lattice_angstrom": [[11.336, 0.0, 0.0], [0.0, 11.336, 0.0], [0.0, 0.0, 32.696]], "sites_fractional": [["Ga", 0.0557, 0.0266, 0.4409], ["Ga", 0.2633, 0.2463, 0.4284], ["Ga", 0.0489, 0.526, 0.4362], ["Ga", 0.2728, 0.7471, 0.4289], ["Ga", 0.4602, 0.9676, 0.4437], ["Ga", 0.7809, 0.2594, 0.4412], ["Ga", 0.467, 0.467, 0.4187], ["Ga", 0.743, 0.7187, 0.4282], ["As", 0.1291, 0.3748, 0.3905], ["As", 0.3841, 0.1098, 0.3904], ["As", 0.1343, 0.8777, 0.3929], ["As", 0.3781, 0.6241, 0.3806], ["As", 0.6386, 0.3651, 0.3925], ["As", 0.8855, 0.1147, 0.3982], ["As", 0.6188, 0.8705, 0.3972], ["As", 0.8934, 0.6196, 0.3904], ["Ga", 0.9966, 0.2476, 0.3496], ["Ga", 0.2513, 0.0002, 0.3463], ["Ga", 0.0042, 0.7564, 0.3472], ["Ga", 0.2448, 0.4966, 0.3443], ["Ga", 0.5057, 0.2461, 0.348], ["Ga", 0.7522, 0.9981, 0.351], ["Ga", 0.5076, 0.755, 0.3452], ["Ga", 0.7527, 0.4983, 0.3475], ["As", 0.125, 0.125, 0.3034], ["As", 0.375, 0.375, 0.3034], ["As", 0.125, 0.625, 0.3034], ["As", 0.375, 0.875, 0.3034], ["As", 0.625, 0.125, 0.3034], ["As", 0.875, 0.375, 0.3034], ["As", 0.625, 0.625, 0.3034], ["As", 0.875, 0.875, 0.3034], ["Ga", 0.0, 0.0, 0.26], ["Ga", 0.25, 0.25, 0.26], ["Ga", 0.0, 0.5, 0.26], ["Ga", 0.25, 0.75, 0.26], ["Ga", 0.5, 0.0, 0.26], ["Ga", 0.75, 0.25, 0.26], ["Ga", 0.5, 0.5, 0.26], ["Ga", 0.75, 0.75, 0.26], ["As", 0.125, 0.375, 0.2167], ["As", 0.375, 0.125, 0.2167], ["As", 0.125, 0.875, 0.2167], ["As", 0.375, 0.625, 0.2167], ["As", 0.625, 0.375, 0.2167], ["As", 0.875, 0.125, 0.2167], ["As", 0.625, 0.875, 0.2167], ["As", 0.875, 0.625, 0.2167], ["Ga", 0.0, 0.25, 0.1734], ["Ga", 0.25, 0.0, 0.1734], ["Ga", 0.0, 0.75, 0.1734], ["Ga", 0.25, 0.5, 0.1734], ["Ga", 0.5, 0.25, 0.1734], ["Ga", 0.75, 0.0, 0.1734], ["Ga", 0.5, 0.75, 0.1734], ["Ga", 0.75, 0.5, 0.1734], ["As", 0.125, 0.125, 0.13], ["As", 0.375, 0.375, 0.13], ["As", 0.125, 0.625, 0.13], ["As", 0.375, 0.875, 0.13], ["As", 0.625, 0.125, 0.13], ["As", 0.875, 0.375, 0.13], ["As", 0.625, 0.625, 0.13], ["As", 0.875, 0.875, 0.13], ["Ga", 0.9879, 0.0055, 0.0848], ["Ga", 0.245, 0.2561, 0.0874], ["Ga", 0.0001, 0.495, 0.0859], ["Ga", 0.2452, 0.7566, 0.0862], ["Ga", 0.4999, 0.9994, 0.0873], ["Ga", 0.7533, 0.2493, 0.0848], ["Ga", 0.4925, 0.5117, 0.0868], ["Ga", 0.745, 0.7536, 0.0843], ["As", 0.1263, 0.3753, 0.0407], ["As", 0.3589, 0.1135, 0.0481], ["As", 0.1041, 0.8693, 0.0446], ["As", 0.3833, 0.6511, 0.041], ["As", 0.6139, 0.3775, 0.0458], ["As", 0.8749, 0.1332, 0.0359], ["As", 0.6218, 0.8921, 0.0366], ["As", 0.8695, 0.6195, 0.0429], ["Ga", 0.03, 0.2321, 0.9903], ["Ga", 0.2157, 0.0069, 0.0038], ["Ga", 0.0003, 0.7304, 0.9974], ["Ga", 0.2346, 0.5366, 0.0073], ["Ga", 0.4856, 0.2396, 0.011], ["Ga", 0.7204, 0.0415, 0.9909], ["Ga", 0.4588, 0.8219, 0.9927], ["Ga", 0.719, 0.5179, 0.004], ["N", 0.1386, 0.1174, 0.9717], ["O", 0.5295, 0.2683, 0.7368], ["Ga", 0.4261, 0.9249, 0.6228], ["Ti", 0.0118, 0.1483, 0.8371], ["Ga", 0.927, 0.8204, 0.7002], ["Ga", 0.3847, 0.6581, 0.6502], ["N", 0.0275, 0.5273, 0.4941], ["N", 0.7275, 0.7715, 0.568], ["O", 0.8428, 0.8805, 0.7954], ["Ga", 0.6455, 0.0785, 0.5119], ["Ti", 0.6024, 0.1445, 0.7009], ["O", 0.2449, 0.2468, 0.6064], ["O", 0.49, 0.0539, 0.4906], ["O", 0.3688, 0.7072, 0.8053], ["O", 0.5082, 0.0982, 0.8939], ["Ga", 0.0516, 0.289, 0.7708], ["O", 0.566, 0.2317, 0.6503], ["N", 0.5631, 0.3769, 0.9077], ["O", 0.6982, 0.2269, 0.4916], ["Ga", 0.546, 0.3594, 0.8499], ["Ga", 0.1608, 0.5857, 0.924], ["Ga", 0.7621, 0.1823, 0.8002], ["Ti", 0.9296, 0.0251, 0.6093], ["Ga", 0.4287, 0.399, 0.7192], ["O", 0.6477, 0.5799, 0.961], ["O", 0.3694, 0.2637, 0.5318], ["Ga", 0.9677, 0.3747, 0.5095], ["N", 0.0812, 0.2713, 0.6702], ["N", 0.2413, 0.64, 0.7397], ["Ga", 0.339, 0.6219, 0.8538], ["O", 0.9256, 0.3654, 0.6209], ["O", 0.6186, 0.2362, 0.8168], ["Ga", 0.118, 0.8398, 0.867], ["O", 0.9301, 0.6148, 0.8247], ["Ga", 0.6687, 0.7491, 0.7433], ["O", 0.7327, 0.9594, 0.4922], ["Ga", 0.8796, 0.5984, 0.5099], ["O", 0.721, 0.9908, 0.9383], ["Ga", 0.2231, 0.0558, 0.7761], ["Ga", 0.2142, 0.0846, 0.6059], ["O", 0.247, 0.0556, 0.5486], ["O", 0.675, 0.5078, 0.6257], ["O", 0.3823, 0.0823, 0.6199], ["O", 0.5055, 0.7244, 0.5253], ["O", 0.4861, 0.4937, 0.7688], ["O", 0.5136, 0.6503, 0.8792], ["Ga", 0.5494, 0.2215, 0.9306], ["N", 0.7054, 0.5937, 0.7257], ["Ga", 0.1781, 0.5983, 0.5074], ["O", 0.9919, 0.5775, 0.913], ["Ga", 0.6436, 0.5278, 0.7788], ["O", 0.2752, 0.3904, 0.7427], ["O", 0.166, 0.1448, 0.4592], ["O", 0.6418, 0.4846, 0.8373], ["O", 0.6051, 0.1616, 0.9797], ["O", 0.755, 0.6326, 0.8828], ["O", 0.0724, 0.2708, 0.531], ["O", 0.4067, 0.297, 0.8298], ["Ga", 0.8057, 0.436, 0.5954], ["O", 0.2266, 0.6221, 0.6411], ["O", 0.0794, 0.7822, 0.6823], ["Ga", 0.632, 0.7254, 0.8516], ["O", 0.946, 0.3358, 0.9592], ["O", 0.0249, 0.1495, 0.8909], ["O", 0.1875, 0.6221, 0.4491], ["Ga", 0.6701, 0.159, 0.6077], ["Ga", 0.4145, 0.0874, 0.5437], ["Ti", 0.5652, 0.7788, 0.5771], ["O", 0.414, 0.2796, 0.961], ["N", 0.1194, 0.2832, 0.8238], ["O", 0.7971, 0.0689, 0.5857], ["O", 0.5734, 0.1168, 0.5617], ["Ga", 0.2116, 0.2794, 0.7051], ["Ga", 0.965, 0.3849, 0.6764], ["N", 0.2001, 0.7511, 0.5289], ["O", 0.3065, 0.8816, 0.9782], ["O", 0.0479, 0.9892, 0.4976], ["Ga", 0.0463, 0.1062, 0.6933], ["O", 0.2988, 0.5178, 0.9551], ["O", 0.9141, 0.2233, 0.7897], ["N", 0.7559, 0.8589, 0.7142], ["O", 0.9944, 0.8867, 0.579], ["Ga", 0.7659, 0.8184, 0.514], ["Ga", 0.8273, 0.9309, 0.8522], ["O", 0.9193, 0.0849, 0.6591], ["N", 0.8309, 0.4522, 0.5374], ["O", 0.8341, 0.0872, 0.8411], ["N", 0.3765, 0.0759, 0.8017], ["Ga", 0.2794, 0.3696, 0.5675], ["O", 0.5029, 0.0308, 0.7107], ["Ga", 0.6304, 0.5416, 0.6792], ["Ga", 0.4187, 0.4058, 0.502], ["Ga", 0.5918, 0.9554, 0.9094], ["Ga", 0.0851, 0.5641, 0.6155], ["Ti", 0.2263, 0.364, 0.8547], ["O", 0.8741, 0.39, 0.8701], ["N", 0.2621, 0.9139, 0.7419], ["Ti", 0.8172, 0.5071, 0.8414], ["N", 0.7333, 0.6675, 0.4826], ["O", 0.5823, 0.8631, 0.6307], ["O", 0.5047, 0.7713, 0.7383], ["Ga", 0.1859, 0.5046, 0.7697], ["O", 0.6905, 0.0677, 0.6599], ["O", 0.6682, 0.8808, 0.8643], ["O", 0.0533, 0.1257, 0.5918], ["Ga", 0.4751, 0.202, 0.7855], ["O", 0.1421, 0.4197, 0.9008], ["Ga", 0.2042, 0.8876, 0.6852], ["Ga", 0.1479, 0.635, 0.6921], ["O", 0.4134, 0.3959, 0.6045], ["O", 0.9016, 0.3483, 0.4585], ["Ga", 0.8698, 0.5296, 0.7395], ["Ga", 0.1637, 0.1103, 0.9161], ["N", 0.1386, 0.1653, 0.7406], ["O", 0.3582, 0.2844, 0.6835], ["O", 0.4791, 0.853, 0.9323], ["O", 0.0374, 0.4471, 0.7535], ["Ga", 0.6936, 0.3524, 0.5293], ["O", 0.3615, 0.8474, 0.4646], ["Ga", 0.8225, 0.9786, 0.7483], ["Ga", 0.5872, 0.6017, 0.5012], ["N", 0.2325, 0.7161, 0.8917], ["Ga", 0.7119, 0.9073, 0.6606], ["O", 0.8337, 0.4094, 0.7038], ["Ga", 0.3548, 0.8104, 0.5248], ["Ga", 0.4076, 0.2494, 0.6323], ["Ga", 0.5376, 0.4898, 0.5902], ["O", 0.0332, 0.5386, 0.6708], ["Ti", 0.9554, 0.7532, 0.8012], ["O", 0.9731, 0.9659, 0.7259], ["O", 0.9082, 0.7836, 0.9569], ["O", 0.8611, 0.8525, 0.6428], ["O", 0.274, 0.2088, 0.8892], ["Ga", 0.4179, 0.8952, 0.7178], ["O", 0.7979, 0.462, 0.7863], ["O", 0.29, 0.4867, 0.5259], ["O", 0.666, 0.6918, 0.7982], ["Ga", 0.9809, 0.4084, 0.9125], ["N", 0.9482, 0.8228, 0.8668], ["O", 0.378, 0.3505, 0.4483], ["O", 0.9521, 0.625, 0.5925], ["Ga", 0.2444, 0.777, 0.7756], ["O", 0.7222, 0.1071, 0.7498], ["O", 0.1349, 0.4333, 0.5885], ["N", 0.5642, 0.4596, 0.5333], ["O", 0.1069, 0.0315, 0.8184], ["O", 0.7057, 0.3041, 0.584], ["Ga", 0.0639, 0.8458, 0.5285], ["O", 0.3615, 0.4714, 0.8778], ["O", 0.9258, 0.7621, 0.513], ["O", 0.1622, 0.022, 0.6578], ["Ga", 0.6174, 0.5433, 0.9081], ["Ga", 0.3777, 0.1335, 0.8555], ["O", 0.2149, 0.9547, 0.8956], ["O", 0.9388, 0.6925, 0.7459], ["Ga", 0.4171, 0.6299, 0.7464], ["Ga", 0.0732, 0.2873, 0.61], ["N", 0.4373, 0.9037, 0.5647], ["O", 0.1158, 0.7869, 0.81], ["N", 0.4619, 0.5515, 0.6895], ["Ga", 0.8809, 0.7687, 0.5928], ["N", 0.3567, 0.8297, 0.6653], ["Ga", 0.3113, 0.8408, 0.9224], ["O", 0.2223, 0.5114, 0.8235], ["O", 0.1248, 0.6339, 0.9799], ["Ga", 0.3967, 0.4149, 0.9293], ["Ga", 0.8992, 0.7117, 0.908], ["O", 0.4862, 0.6462, 0.6045], ["Ga", 0.1301, 0.1279, 0.5165], ["O", 0.4748, 0.5452, 0.4668]]}, "definitions": "The barrier for holes is the channel's valence edge less the insulator's, and that for electrons is the insulator's conduction edge less the channel's. By our own rule, the glass's valence edge passes over one filled level for every 20 anions, which in oxides usually puts it 0.2 to 0.7 eV under the highest, and with nitrogen can put it further. Its conduction edge passes over up to as many empty levels that are spread over fewer than ten atoms.", "run_times": ["r²SCAN and HSE06 on the channel's crystal in our DFT code (8 atoms): 46 s on 16 vCPUs (Intel Xeon).", "melt, quench and vibrations of the glass with PET-MAD, 6 runs (123 atoms): 1,016 to 3,246 s each on 4 vCPUs (AMD EPYC, Intel Xeon).", "r²SCAN relaxation of the glass in our DFT code, 6 runs (123 atoms): 162 to 761 s each on 16 vCPUs (AMD EPYC, Intel Xeon).", "levels of the glass in our DFT code, once with HSE06 and twice with dielectric-dependent PBE0, 6 runs (123 atoms): 412 to 1,396 s each on 16 vCPUs (AMD EPYC, Intel Xeon).", "melt and quench of the insulator on the channel with PET-MAD, 10 runs (258 atoms): 1,329 to 2,389 s each on 16 vCPUs (AMD EPYC).", "r²SCAN relaxation of the stack in our DFT code, 10 runs (258 atoms): 232 to 903 s each on 16 vCPUs (AMD EPYC, Intel Xeon)."]}